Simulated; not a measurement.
{"title": "HF replacing H on (*O)₃SiH, with NH₃ as the proton's relay, on α-cristobalite SiO₂(101) with 4.9 Si–H per nm²", "sort": "exchange of an end group", "process": "chemical etching, by neutral molecules or atoms in a vacuum, with no ions, light or solvent", "equation": "(*O)₃SiH + HF(g) + NH₃(g) → (*O)₃SiF + H₂(g) + NH₃(g)", "notation": "A star marks an atom that is bound to the rest of the solid, a dot a dangling bond, and (g) one molecule or atom in the gas.", "surface": "α-cristobalite SiO₂(101) with 4.9 Si–H per nm².", "molecules": ["HF, hydrogen fluoride", "NH₃, ammonia"], "series": [{"series": "A molecule breaks one of a surface atom's bonds (the etchant: HF; the surface: α-cristobalite SiO₂(101) with 4.9 Si–H per nm²; the site: 1; the bond: to H; the atom's end groups: H; the atom's bonds to the solid: 3)", "what_changes": "the proton's relay", "here": "NH₃"}, {"series": "A molecule breaks one of a surface atom's bonds (the etchant: HF; the proton's relay: NH₃; the atom's end groups: H; the atom's bonds to the solid: 3; the kind of bond: an end group's)", "what_changes": "the surface and its site", "here": "α-cristobalite SiO₂(101) with 4.9 Si–H per nm²; site 1; (*O)₃SiH; bond to H"}], "method": {"slab": "The slab was cut from the bulk crystal, with two sheets of tetrahedra. Its lowest layers are held at the bulk's places, and their cut bonds are capped with H. Its top was annealed with the learned potential PET-MAD-S 1.6, and r²SCAN+rVV10 then chose among several forms. For this record DFT relaxed all but the 40 held atoms of the slab's 104 (Si₃₂H₁₆O₅₆), in a periodic cell of 12.86 by 12.86 Å at 99° (1.63 nm²) that is 25 Å high. The cell's sides and the held atoms' places were set beforehand, with our DFT code, another plane-wave PAW code.", "dft": "Plane-wave PAW DFT in VASP 6.6.1, with a cutoff of 500 eV, the Γ point alone, Gaussian smearing of 0.01 eV and a dipole correction. Each gas is one molecule in a box, at the same cutoff. The PAW datasets are VASP's F_GW_new, H_GW, N_GW_new, O_GW_new and Si, whose projectors are applied in real space on slabs. Structures were converged on r²SCAN+rVV10's own forces, to 0.03 eV/Å unless a doubt says otherwise, by our optimiser, in which a learned potential only chooses the next point. Each energy is then a single point from a fresh start, with its total moment held at a whole number. Where a closed shell on a slab had orbitals that polarise easily, or a narrow gap, a start with opposed moments was tried too, and a triplet if that won, if the gap was narrow or, in r²SCAN+rVV10, if one atom had filled and empty levels close together. A molecule with a small gap was tried at other total moments. Other methods began from r²SCAN+rVV10's moments, and on a slab kept an open shell's total. The lowest state is given, and that search can miss a lower one. The values in HSE06-D3(BJ), rev-vdW-DF2 and RPBE are such single points on r²SCAN+rVV10's structures, and not those methods' own minima or saddles. RPBE has no dispersion term, so can put a state that dispersion binds, as it does a large adsorbed molecule, far too high. Short launches in RPBE start each run, seed its spins, and print the charges of r²SCAN+rVV10's orbitals, which they then hold still. Their energies and forces, of which VASP can warn, aren't used. HSE06's exact exchange is on VASP's coarser grid (PRECFOCK = Fast), which by an estimate puts about 1% of such cases off by 0.02 to 0.05 eV, or over 10% of a small value.", "search": "Paths were searched with the potential PET-MAD (PET-MAD-S 1.6, learned from r²SCAN without spin), with D3(BJ) added. From 1 choice of reacting atoms it relaxed 179 poses with the bonds half made, tried to climb from 26 of them to saddles, and drove the bonds from 16 other starts, and found 41 paths, repeats included. 9 of the lowest paths were then tried in DFT. The record gives one that runs downhill from the gas if there is one, and otherwise the lowest, preferring those without side reactions. Each saddle has a negative curvature in DFT, and was followed down on both sides. A lower path, or another reaction altogether, may exist. Any barrier between the gas and the path's start wasn't searched for in DFT. Beside those counts, a second search from 40 new starts, with another learned potential, offered DFT two further paths. The path that is given came from it. The lowest product was also sought by a second search, from new starts. Adsorbed forms were then sought again, by 234 relaxations on PET-MAD, this time also keeping those in which a proton passes to a base. DFT relaxed none of the new forms.", "clusters": "A value “on a cluster” is the slab's in HSE06-D3(BJ), plus the named method's less HSE06-D3(BJ)'s on H8FNO3Si, which is cut from each structure around the reacting atoms, with H on its 3 cut bonds. A gas is its own cluster. Those runs are PySCF's, all-electron and scalar-relativistic (X2C), with density fitting and no counterpoise correction. The functionals are in x2c-TZVPPall with added diffuse functions, and the VV10 and rVV10 terms are evaluated on densities that were converged without them. CCSD(T) is on restricted Hartree–Fock orbitals in x2c-TZVPPall, with a frozen core, and without the empty natural orbitals that MP2 and HSE06 hardly fill. MP2 adds those orbitals and the step to x2c-QZVPPall with diffuse functions, without extrapolating. Whatever the cluster leaves out, such as most of a molecule's binding by dispersion, stays the hybrid's. As a test of the cut, the change from r²SCAN+rVV10 to HSE06-D3(BJ) in the reaction energy differs by 0.01 eV between cluster and slab, or 0% of that value. In six steps of deposition, ωB97M-V's values on a cluster lay a mean 0.07 eV (6%) from its values on the whole slab in our DFT code, mostly binding more, and 0.19 eV (25%) for one adsorption.", "zero_point_terms": "They are harmonic, from the vibrations of 11 atoms at and around the reacting bonds, with all the others held. DFT's are from central differences of 0.03 Å, which soften the turning of an X–H, so that a free H₂'s or HF's reads up to about 200i cm⁻¹. "}, "known_errors": ["Where 17 saddles from the same search were set against experiments, mostly for small molecules on silicon and metals, r²SCAN+rVV10's energy from the gas was off by 0.38 eV on average (70% of their mean size), and too low in 16. Against seven measured activation energies of eliminations from silanes, halodisilanes and germanes in the gas, r²SCAN+rVV10 with zero-point terms was off by 0.18 eV on average (8%), and missed our mark on the changes between like reactions (0.28 eV off, or about 100% of their mean size). On those molecules ωB97M-V (7%) and CCSD(T) (5%) met our marks. The highest step of one atom's removal didn't predict the measured activation energies of eight whole etches of Si and SiO₂, and missed our mark. Three of those, all by halogens or their atoms, had a stage for which no path to a stable product was found, and the other five were off by 0.8 eV on average (about 80%). These checks, and any counts of repeated searches, are from calculations in our DFT code, another code. The quickest 26 of 28 steps that were searched afresh in both codes had the same sort of outcome, though in one a search found only a part of the path. Their r²SCAN+rVV10 barriers and other energies differed by a mean 0.018 eV (under 2%), and by at most 0.05 eV but for two reaction energies (0.13 and 0.28 eV), whose searches probably found different products. The other 2 weren't compared.", "In a random 44 steps with a whole barrier, a harder search from another seed moved that by a mean 0.04 eV (3%), and lowered no highest saddle by over 0.05 eV, but in two it found only a barrier 0.3 or 0.5 eV (5 or 48%) higher. Of eight with a partial or stray path, it lowered one by 1.05 eV (75% of those barriers' mean). Of 11 with no barrier, it gave a saddle in one. ", "Energies are electronic ones, extrapolated to no smearing, with no zero-point, thermal or entropy terms and no spin–orbit coupling. They hold for this slab and coverage, and the slab's size wasn't varied for this case.", "A lower adsorbed form may still lie nearby. "], "doubts": ["Some of these results are doubtful; see the notes after them."], "reacting_bonds": {"mechanism_searched": "The reacting Si atom gains F, and the H atom from which it parts gains H. The proton goes by way of NH₃, which takes it and gives up one of its own.", "site_and_mechanism": "by a relay", "bonds_to_form": ["Si81–F105", "N107–H106", "H101–H108"], "bonds_to_break": ["F105–H106", "N107–H108", "Si81–H101"]}, "outcome": "One saddle was found on the path.", "values": [{"quantity": "barrier, for a later part of the step", "definition": "The energy of the saddle less that of the adsorbed complex. The path itself starts 0.54 eV above the latter, and no barrier between those two was calculated.", "eV": {"r²SCAN+rVV10": 0.59, "CCSD(T) on a cluster": 0.84, "HSE06-D3(BJ)": 0.74, "rev-vdW-DF2": 0.65, "RPBE": 0.91, "ωB97M-V on a cluster": 0.76}, "agreement": "The slab's 3 methods with dispersion span 0.15 eV, or 25% of r²SCAN+rVV10's value.", "zero_point_term_to_add_eV": {"r²SCAN+rVV10": 0.05}}, {"quantity": "saddle's energy from the gas, for a later part of the step", "definition": "The energy of the saddle less that of the reactants apart. It's negative where the saddle lies below the gas's level.", "eV": {"r²SCAN+rVV10": -0.39, "CCSD(T) on a cluster": 0.05, "HSE06-D3(BJ)": -0.16, "rev-vdW-DF2": -0.25, "RPBE": 0.58, "ωB97M-V on a cluster": -0.07}, "agreement": "The slab's 3 methods with dispersion agree on the sign, and span 0.23 eV, or 59% of r²SCAN+rVV10's value. RPBE, without dispersion, has the opposite sign to r²SCAN+rVV10. CCSD(T) on a cluster has the opposite sign to r²SCAN+rVV10.", "zero_point_term_to_add_eV": {"r²SCAN+rVV10": 0.19}}, {"quantity": "reverse barrier, for a part of the step", "definition": "The energy of the saddle less that of the path's end.", "eV": {"r²SCAN+rVV10": 1.4, "CCSD(T) on a cluster": 1.74, "HSE06-D3(BJ)": 1.44, "rev-vdW-DF2": 1.38, "RPBE": 1.71, "ωB97M-V on a cluster": 1.6}, "agreement": "The slab's 3 methods with dispersion span 0.06 eV, or 4% of r²SCAN+rVV10's value.", "zero_point_term_to_add_eV": {"r²SCAN+rVV10": 0.24}}, {"quantity": "adsorption energy", "definition": "The energy of the adsorbed complex less that of the reactants apart. It's negative where the gas binds, before it reacts. Only places near the reacting sites were searched.", "eV": {"r²SCAN+rVV10": -0.98, "CCSD(T) on a cluster": -0.79, "HSE06-D3(BJ)": -0.9, "rev-vdW-DF2": -0.89, "RPBE": -0.33, "ωB97M-V on a cluster": -0.84}, "agreement": "The slab's 3 methods with dispersion agree on the sign, and span 0.09 eV, or 9% of r²SCAN+rVV10's value. RPBE, without dispersion, has the same sign as r²SCAN+rVV10.", "zero_point_term_to_add_eV": {"r²SCAN+rVV10": 0.15}}, {"quantity": "reaction energy", "definition": "The energy of the products apart less that of the reactants apart. It's negative where the step releases energy. The surface after was relaxed from this path's end, and may not be in its lowest form.", "eV": {"r²SCAN+rVV10": -1.5, "CCSD(T) on a cluster": -1.44, "HSE06-D3(BJ)": -1.32, "rev-vdW-DF2": -1.37, "RPBE": -1.24, "ωB97M-V on a cluster": -1.41}, "agreement": "The slab's 3 methods with dispersion agree on the sign, and span 0.18 eV, or 12% of r²SCAN+rVV10's value. RPBE, without dispersion, has the same sign as r²SCAN+rVV10.", "zero_point_term_to_add_eV": {"r²SCAN+rVV10": -0.14}}, {"quantity": "reaction energy before anything leaves", "definition": "The energy of the path's end less that of the reactants apart.", "eV": {"r²SCAN+rVV10": -1.79, "CCSD(T) on a cluster": -1.7, "HSE06-D3(BJ)": -1.61, "rev-vdW-DF2": -1.62, "RPBE": -1.13, "ωB97M-V on a cluster": -1.68}, "agreement": "The slab's 3 methods with dispersion agree on the sign, and span 0.18 eV, or 10% of r²SCAN+rVV10's value. RPBE, without dispersion, has the same sign as r²SCAN+rVV10.", "zero_point_term_to_add_eV": {"r²SCAN+rVV10": -0.05}}, {"quantity": "desorption energy of what leaves", "definition": "The energy of the products apart less that of the path's end. It includes the surface's relaxation afterwards, and no barrier to it was searched for.", "eV": {"r²SCAN+rVV10": 0.28, "CCSD(T) on a cluster": 0.26, "HSE06-D3(BJ)": 0.28, "rev-vdW-DF2": 0.25, "RPBE": -0.1, "ωB97M-V on a cluster": 0.27}, "agreement": "The slab's 3 methods with dispersion agree on the sign, and span 0.03 eV, or 11% of r²SCAN+rVV10's value. RPBE, without dispersion, has the opposite sign to r²SCAN+rVV10.", "zero_point_term_to_add_eV": {"r²SCAN+rVV10": -0.09}}], "notes": ["A separate search over sites and conformers found no product of this equation alone that lies more than 0.05 eV below this path's.", "No rate is given, since the barrier or the vibrations that were calculated don't support one."], "states": {"about": "All of these are r²SCAN+rVV10's, unless a key names another method. An atom's number is its place in the cell, and a bonded neighbour is any atom within about 1.3 times the sum of the covalent radii, which at a saddle can be a mere contact. Energies count from the surface before the step, with any arriving gas far away. An imaginary wavenumber is from DFT's curvature along a direction that the optimiser's model gave, so its size is roughly a lower limit. Stiff vibrations are the harmonic ones above 1300 cm⁻¹, of the atoms around the reacting bonds alone. A slab's gap and edges are those of the whole thin slab at its k-points, surface states and underside included, so they aren't the material's own. Where a molecule has no bound empty level, its LUMO is a state of its box. The dipole is the whole cell's, and is positive where its positive end is on top. Bader's charges are from VASP's smooth valence density, in basins that critic2 found, and in tests lay up to 0.23 e from those of our DFT code (about 6% of Si's, and 10% of H's). ", "in_order": [{"state": "the surface before the step", "is": "a minimum", "lengths_Å": {"Si81–H101": 1.47}, "stiff_vibrations_per_cm": [2306], "bonded_neighbours_Å": {"Si81": "H101 1.47, O85 1.62, O78 1.62, O57 1.63", "H101": "Si81 1.47"}, "bader_charges_e": {"Si81": 3.11, "H101": -0.65}, "gap_eV": {"r²SCAN+rVV10": 7.39, "HSE06-D3(BJ)": 8.44}, "band_edges_from_the_vacuum_eV": {"r²SCAN+rVV10": {"highest_filled": -8.13, "lowest_empty": -0.74}, "HSE06-D3(BJ)": {"highest_filled": -8.95, "lowest_empty": -0.51}}, "dipole_e_Å": 0.07}, {"state": "the first arriving gas", "is": "a molecule of HF", "lengths_Å": {"F105–H106": 0.92}, "stiff_vibrations_per_cm": [4055], "bonded_neighbours_Å": {"F105": "H106 0.92", "H106": "F105 0.92"}, "bader_charges_e": {"F105": -0.77, "H106": 0.77}, "homo_lumo_gap_eV": {"r²SCAN+rVV10": 9.72, "HSE06-D3(BJ)": 10.73}}, {"state": "the second arriving gas", "is": "a molecule of NH₃", "lengths_Å": {"N107–H108": 1.01}, "stiff_vibrations_per_cm": [1663, 1665, 3449, 3570, 3574], "bonded_neighbours_Å": {"N107": "H109 1.01, H108 1.01, H110 1.01", "H108": "N107 1.01"}, "bader_charges_e": {"N107": -1.23, "H108": 0.41}, "homo_lumo_gap_eV": {"r²SCAN+rVV10": 6.21, "HSE06-D3(BJ)": 6.75}}, {"state": "the adsorbed complex", "is": "a minimum off the path, the lowest that was found with the gas whole, which may lie at another site", "energy_eV": -0.98, "lengths_Å": {"N107–H106": 1.58, "F105–H106": 0.98, "N107–H108": 1.02, "F105–Si61": 3.19, "H108–O77": 2.47}, "stiff_vibrations_per_cm": [1649, 1654, 2290, 2806, 3443, 3556, 3570], "bonded_neighbours_Å": {"Si61": "O72 1.61, O85 1.62, O65 1.62, O45 1.62", "O77": "Si53 1.63, Si83 1.63", "F105": "H106 0.98", "H106": "F105 0.98", "N107": "H110 1.01, H109 1.01, H108 1.02", "H108": "N107 1.02"}, "bader_charges_e": {"Si61": 3.25, "O77": -1.64, "F105": -0.84, "H106": 0.75, "N107": -1.27, "H108": 0.47, "sum over the atoms from the gas": -0.01}, "gap_eV": {"r²SCAN+rVV10": 7.1, "HSE06-D3(BJ)": 7.87}, "dipole_e_Å": 0.11}, {"state": "the path's start", "is": "a minimum", "energy_eV": -0.44, "lengths_Å": {"Si81–F105": 1.69, "N107–H106": 1.02, "H101–H108": 1.44, "F105–H106": 5.07, "N107–H108": 1.06, "Si81–H101": 1.54}}, {"state": "the saddle", "is": "a saddle", "energy_eV": -0.39, "lengths_Å": {"Si81–F105": 1.64, "N107–H106": 1.02, "H101–H108": 1.2, "F105–H106": 4.54, "N107–H108": 1.13, "Si81–H101": 1.6}, "angles_deg": {"H106–F105–Si81": 55, "H101–Si81–F105": 81, "F105–H106–N107": 70, "H108–N107–H106": 109, "N107–H108–H101": 174, "Si81–H101–H108": 126}, "bonded_neighbours_Å": {"Si81": "H101 1.60, F105 1.64, O57 1.66, O78 1.69, O85 1.70", "H101": "Si81 1.60", "F105": "Si81 1.64", "H106": "N107 1.02", "N107": "H106 1.02, H110 1.02, H109 1.03, H108 1.13", "H108": "N107 1.13"}, "bader_charges_e": {"Si81": 3.2, "H101": -0.62, "F105": -0.86, "H106": 0.5, "N107": -1.28, "H108": 0.51}, "gap_eV": {"r²SCAN+rVV10": 5.73, "HSE06-D3(BJ)": 6.09}, "dipole_e_Å": 0.61}, {"state": "the path's end", "is": "a minimum", "energy_eV": -1.79, "lengths_Å": {"Si81–F105": 1.58, "N107–H106": 1.02, "H101–H108": 0.75, "F105–H106": 3.24, "N107–H108": 2.78, "Si81–H101": 4.77}, "stiff_vibrations_per_cm": [1649, 1657, 3438, 3559, 3568, 4331], "bonded_neighbours_Å": {"Si81": "F105 1.58, O57 1.61, O78 1.61, O85 1.61", "H101": "H108 0.75", "F105": "Si81 1.58", "H106": "N107 1.02", "N107": "H110 1.01, H106 1.02, H109 1.02", "H108": "H101 0.75"}, "bader_charges_e": {"Si81": 3.26, "H101": -0.05, "F105": -0.84, "H106": 0.41, "N107": -1.25, "H108": 0.05}, "gap_eV": {"r²SCAN+rVV10": 5.8, "HSE06-D3(BJ)": 6.81}, "dipole_e_Å": 0.01}, {"state": "the surface after the step", "is": "a minimum", "lengths_Å": {"Si81–F105": 1.58}, "bonded_neighbours_Å": {"Si81": "F105 1.58, O85 1.61, O78 1.61, O57 1.61", "F105": "Si81 1.58"}, "bader_charges_e": {"Si81": 3.26, "F105": -0.84}, "gap_eV": {"r²SCAN+rVV10": 7.35, "HSE06-D3(BJ)": 8.49}, "band_edges_from_the_vacuum_eV": {"r²SCAN+rVV10": {"highest_filled": -8.3, "lowest_empty": -0.95}, "HSE06-D3(BJ)": {"highest_filled": -9.13, "lowest_empty": -0.63}}, "dipole_e_Å": -0.09}, {"state": "the first leaving gas", "is": "a molecule of H₂", "lengths_Å": {"H101–H108": 0.74}, "stiff_vibrations_per_cm": [4383], "bonded_neighbours_Å": {"H101": "H108 0.74", "H108": "H101 0.74"}, "bader_charges_e": {"H101": 0.0, "H108": 0.0}, "homo_lumo_gap_eV": {"r²SCAN+rVV10": 10.85, "HSE06-D3(BJ)": 11.46}}, {"state": "the second leaving gas", "is": "a molecule of NH₃", "lengths_Å": {"N107–H106": 1.01}, "stiff_vibrations_per_cm": [1661, 1665, 3447, 3569, 3572], "bonded_neighbours_Å": {"H106": "N107 1.01", "N107": "H109 1.01, H106 1.01, H110 1.01"}, "bader_charges_e": {"H106": 0.41, "N107": -1.21}, "homo_lumo_gap_eV": {"r²SCAN+rVV10": 6.21, "HSE06-D3(BJ)": 6.75}}]}, "structures": {"about": "Positions in Å of the reacting groups and the atoms that hold them, with the vacuum along +z. The minima and saddles are r²SCAN+rVV10's. The slab is periodic in its plane, so two bonded atoms may be printed a cell apart.", "the path's start": "O57 5.44 11.20 11.69; O78 3.87 13.27 12.41; Si81 4.97 12.15 12.97; O85 6.31 13.29 12.87; H101 5.55 11.84 14.36; F105 3.75 11.11 13.48; H106 8.27 12.69 15.15; N107 8.04 11.91 14.53; H108 6.98 11.81 14.48; H109 8.35 12.14 13.58; H110 8.49 11.06 14.86", "the saddle": "O57 5.33 11.03 11.78; O78 4.10 13.23 12.25; Si81 5.15 12.14 13.00; O85 6.44 13.25 12.94; H101 6.03 11.33 14.06; F105 3.96 11.71 14.05; H106 8.26 12.65 15.17; N107 8.24 11.85 14.55; H108 7.17 11.56 14.36; H109 8.59 12.15 13.62; H110 8.81 11.10 14.91", "the path's end": "O57 5.34 11.05 11.72; O78 3.85 13.10 12.40; Si81 5.17 12.26 12.77; O85 6.47 13.21 12.84; H101 6.23 8.98 16.07; F105 4.98 11.67 14.23; H106 7.89 11.75 15.65; N107 8.49 11.39 14.91; H108 6.73 9.39 15.72; H109 8.30 11.94 14.09; H110 9.45 11.60 15.19"}, "notes_on_the_results": {"doubts": ["The path's start lies 0.54 eV above the adsorbed complex. No path up to it was converged, so a higher saddle may lie there.", "At the path's start F105–H106 parted already. No saddle was located for that, and one may lie higher."]}, "run_times": ["search for the step's paths with the learned potential PET-MAD and D3(BJ) (110 atoms): 3,751 s on 16 vCPUs (AMD EPYC).", "starts for a second search with the learned potential PET-MAD and D3(BJ) (110 atoms): 354 s on 8 vCPUs (AMD EPYC).", "searches for saddles and their ends with a learned potential, and not DFT (110 atoms): 103 s on one shared H100.", "single points on a second search's paths with the learned potential PET-MAD and D3(BJ) (110 atoms): 138 s on 4 vCPUs (AMD EPYC).", "search for the lowest product with the learned potential PET-MAD and D3(BJ), 2 runs (106 to 110 atoms): 164 to 223 s each on 16 vCPUs (AMD EPYC, Intel Xeon).", "first guesses at the step's saddles with the learned potential PET-MAD and D3(BJ) (106 atoms): 203 s on 16 vCPUs (AMD EPYC).", "relaxations with a learned potential, and not DFT (104 atoms): 19 s on one shared H100.", "checks of the proposed structures with the learned potential PET-MAD and D3(BJ) (106 atoms): 20 s on 8 vCPUs (AMD EPYC).", "search for adsorbed complexes with the learned potential PET-MAD and D3(BJ), 2 runs (110 atoms): 539 to 540 s each on 16 vCPUs (Intel Xeon).", "single points of a molecule or a capped cluster in HSE06-D3(BJ), ωB97M-V, r²SCAN+rVV10, in a triple-zeta basis, in PySCF, 9 runs (2 to 14 atoms): 6 to 83 s each on 8 vCPUs (AMD EPYC, Intel Xeon).", "CCSD(T) of a molecule or a capped cluster in a triple-zeta basis, with MP2 in a quadruple-zeta one, in PySCF, 9 runs (2 to 14 atoms): 5 to 197 s each on 8 vCPUs (AMD EPYC, Intel Xeon)."]}